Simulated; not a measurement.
{"formula": "Co2Sc2O7", "space_group": "I4_1/a", "property": "electric field gradients and quadrupole couplings", "method": {"name": "r²SCAN+U (U = 2.3 eV on Co)", "program": "dft", "known_error": "In our tests on 74 crystals, none a known magnet or with a U, 83 quadrupole couplings lay typically 10% from the measured ones, but small ones can be far off, and in four salts with nearly degenerate d orbitals Fe's Mössbauer splittings were mostly 1.6 to 3 times too large."}, "notes": ["The gradients are for atoms at rest. Vzz is the tensor's principal value of largest size. A coupling is the size of eQVzz/h, for the isotope's tabulated quadrupole moment Q (Stone, IAEA, INDC(NDS)-0833, 2021). A site's number counts its element's sites in the structure's order.", "The gradients are those of the magnetic state, whose order, uneven filling of the orbitals or slight distortion can give a site a gradient or an asymmetry that the structure's symmetry forbids. Where it makes a site's atoms differ, the largest is given. An NQR line leaves out the hyperfine field of that order, which would split it.", "The remaining notes are on the crystal's structure and ground state.", "In our tests on oxides, the gap in r²SCAN with a U missed measured ones by 0.5 eV on average, and was about as often too wide as too narrow.", "r²SCAN+U can choose the wrong magnetic order, or give one to a crystal that really has none.", "With a U, an order of the d orbitals can distort a crystal far more than it really does."], "caution": "Some of these results are doubtful; see the notes after them.", "values": {"sites": {"Co": {"Vzz_1e21_V_per_m2": 13.7, "asymmetry": 0.97, "isotope": "59Co", "quadrupole_coupling_size_MHz": 139, "highest_NQR_line_MHz": 26.9}, "Sc": {"Vzz_1e21_V_per_m2": -5.11, "asymmetry": 0.24, "Vzz_axis": "towards a neighbouring O", "isotope": "45Sc", "quadrupole_coupling_size_MHz": 27.2, "highest_NQR_line_MHz": 5.79}, "O1": {"Vzz_1e21_V_per_m2": 0.097, "asymmetry": 0.22, "isotope": "17O", "quadrupole_coupling_size_MHz": 0.06, "highest_NQR_line_MHz": 0.018}, "O2": {"Vzz_1e21_V_per_m2": 8.73, "asymmetry": 0.83, "isotope": "17O", "quadrupole_coupling_size_MHz": 5.4, "highest_NQR_line_MHz": 1.47}, "O3": {"Vzz_1e21_V_per_m2": 8.6, "asymmetry": 0.88, "isotope": "17O", "quadrupole_coupling_size_MHz": 5.32, "highest_NQR_line_MHz": 1.44}}}, "structure": {"origin_choice": 2, "cell": {"a": 6.701, "c": 9.494}, "sites": [["Co", "8c", 0, 0, 0], ["Sc", "8d", 0, 0, 0.5], ["O", "4b", 0, 0.25, 0.625], ["O", "8e", 0, 0.25, 0.3335], ["O", "16f", 0.2087, 0.0404, 0.1281]], "relaxed_in": "r²SCAN+U (U = 2.3 eV on Co)", "starting_structure": "a guess, made by putting other elements into another crystal's structure, and relaxing or resizing it with learned potentials"}, "ground_state": {"method": "r²SCAN+U", "program": "dft", "energy_above_hull_meV_per_atom": 67, "magnetic_order": "antiferromagnetic"}, "notes_on_the_results": {"notes": ["Where the asymmetry is near 1, Vzz's sign and axis say little.", "The remaining notes are on the crystal's structure and ground state.", "The crystal's structure is within 0.1 Å of space group Fd-3m.", "The crystal's relaxation began in space group Fd-3m with 22 atoms in the primitive cell, and didn't keep that symmetry.", "The electrons with a U may settle in several states, and this is the lowest that a search found in this cell."]}, "run_times": {"this_property": ["r²SCAN+U single point with electric field gradients (22 atoms, 192 k-points, spin-polarised): 2.3 min on 16 vCPUs (AMD EPYC)."]}}